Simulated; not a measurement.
{"formula": "InO", "space_group": "I4/mmm", "property": "Seebeck coefficient against doping and temperature", "of": {"carriers": "holes"}, "method": {"name": "Boltzmann equation at a constant relaxation time, on r²SCAN's bands with spin–orbit coupling", "program": "The DFT code and BoltzTraP2 26.3.1"}, "notes": ["BoltzTraP2 interpolated the bands from 187 k-points that symmetry leaves distinct, and misses further points near the edges by about 1 meV.", "Each mass is that of one parabolic band with as many holes and the same conductivity or Seebeck coefficient.", "While one sign of carrier conducts, the coefficient depends on how the relaxation time changes with energy, and not on its length. The second set of values has scattering in proportion to the density of states, which in doped crystals missed measurements by more, nearly always falling short, and sometimes had the wrong sign.", "The highest power factor is sought among the dopings of 10¹⁷ to 10²¹ per cm³ that give the coefficient the carriers' own sign, and leave the Fermi level within 0.5 eV of the gap.", "Doping only moves the Fermi level in the static crystal's bands, which is crude at 10²¹ per cm³. Phonon drag and polarons are left out, and whether the crystal can be so doped or so heated isn't calculated.", "The remaining notes are on the crystal's structure and ground state.", "The gap of an oxide of Zn, Cd, In or tetravalent Sn in r²SCAN is often half the real one."], "caution": "Some of these results are doubtful; see the notes after them.", "structure": {"cell": {"a": 3.914, "c": 9.507}, "sites": [["In", "4e", 0, 0, 0.1458], ["O", "4d", 0, 0.5, 0.25]], "relaxed_in": "r²SCAN", "starting_structure": "a calculated one from the Alexandria database"}, "values": {"net_doping_per_cm3": [1e+18, 1e+19, 1e+20, 1e+21], "seebeck_coefficient_microvolt_per_K": {"300 K": [523, 326, 144, 33], "600 K": [608, 410, 218, 67], "900 K": [648, 460, 265, 97]}, "seebeck_coefficient_with_scattering_by_density_of_states_microvolt_per_K": {"300 K": [474, 278, 106, 18], "600 K": [563, 366, 177, 39], "900 K": [455, 414, 222, 61]}, "seebeck_coefficient_by_axis_microvolt_per_K": {"a": {"300 K": [560, 363, 179, 55], "600 K": [658, 461, 267, 102], "900 K": [666, 516, 320, 140]}, "c": {"300 K": [521, 324, 142, 31], "600 K": [604, 407, 214, 62], "900 K": [647, 455, 260, 90]}}, "conductivity_over_relaxation_time_1e18_per_ohm_m_s": {"300 K": [0.084, 0.83, 7.5, 50], "600 K": [0.069, 0.68, 6.5, 48], "900 K": [0.06, 0.6, 5.8, 46]}, "conductivity_over_relaxation_time_by_axis_1e18_per_ohm_m_s": {"a": {"300 K": [0.0058, 0.058, 0.62, 8.5], "600 K": [0.0068, 0.068, 0.71, 8.8], "900 K": [0.0079, 0.076, 0.78, 9.1]}, "c": {"300 K": [0.24, 2.4, 21, 130], "600 K": [0.19, 1.9, 18, 130], "900 K": [0.17, 1.6, 16, 120]}}, "undoped_seebeck_coefficient_microvolt_per_K": {"600 K": -332, "900 K": -229}, "undoped_seebeck_coefficient_with_scattering_by_density_of_states_microvolt_per_K": {"600 K": -881, "900 K": -592}, "undoped_seebeck_coefficient_by_axis_microvolt_per_K": {"a": {"600 K": -840, "900 K": -560}, "c": {"600 K": -108, "900 K": -73}}, "undoped_conductivity_over_relaxation_time_1e18_per_ohm_m_s": {"600 K": 0.00018, "900 K": 0.01}, "undoped_conductivity_over_relaxation_time_by_axis_1e18_per_ohm_m_s": {"a": {"600 K": 8.4e-05, "900 K": 0.005}, "c": {"600 K": 0.00038, "900 K": 0.021}}, "undoped_carriers_of_each_sign_per_cm3": {"600 K": 790000000000000.0, "900 K": 4.9e+16}, "fermi_level_below_the_valence_band_top_eV": {"300 K": [-0.1, -0.04, 0.04, 0.24], "600 K": [-0.25, -0.13, 0.0, 0.23], "900 K": [-0.42, -0.24, -0.06, 0.22]}, "conductivity_mass_in_electron_masses": {"300 K": [0.34, 0.34, 0.38, 0.57], "600 K": [0.41, 0.41, 0.43, 0.58], "900 K": [0.47, 0.47, 0.49, 0.61]}, "seebeck_mass_in_electron_masses": {"300 K": [1.3, 1.3, 1.2, 1.1], "600 K": [1.2, 1.2, 1.2, 1.1], "900 K": [1.2, 1.2, 1.2, 1.2]}, "highest_power_factor_over_relaxation_time_1e10_W_per_m_K2_s": {"300 K": 16, "600 K": 34, "900 K": 52}, "doping_at_that_power_factor_per_cm3": {"300 K": 8e+19, "600 K": 2e+20, "900 K": 4e+20}, "seebeck_coefficient_at_that_power_factor_microvolt_per_K": {"300 K": 157, "600 K": 162, "900 K": 163}, "gap_of_these_bands_eV": 1.08}, "ground_state": {"method": "r²SCAN", "program": "dft", "energy_above_hull_meV_per_atom": 0, "magnetic_order": "none"}, "notes_on_the_results": {"notes": ["The bands have a gap of 1.08 eV, against a gap of 1.07 eV without spin–orbit coupling.", "Within 0.3 eV of their top, the valence bands have maxima at the zone-boundary point k = (0, 0, 1) (one valley). Here k is in the reciprocal axes of the conventional cell. Valleys with a barrier of under 15 meV between them count as one.", "At 900 K and light doping, the undoped crystal's own electrons and holes shrink the second set's values, which then hang on the gap.", "The undoped values hang on the gap, and the coefficient above all on the assumption that electrons and holes have the same relaxation time. At 600 and 900 K they hold only for a perfect crystal, since a real one's defects can outnumber so few carriers. At 600 K the coefficient can be tens of μV/K off, since the sums count no state over 18 kT from the Fermi level. At 300 K the gap is too wide for the sums to give them.", "The values without an axis are for grains of all orientations side by side. It can conduct under 5% as well in the plane of a and b as it does at best, so the coefficient there is of little use, and a few carriers of the other sign can set it."], "on_the_method": {"known_error": "In our only tests with gaps over 1 eV in r²SCAN, on three oxides and TiCoSb, whose gaps reach 2.2 eV, it fell short of all 14 measured coefficients, typically by a third."}}, "run_times": {"this_property": ["r²SCAN+SOC single point with band energies, 4 runs (4 atoms, 128 k-points): from 7 s (bands at 30 k-points) to 12 s (bands at 60 k-points) on 4 vCPUs (AMD EPYC), summing to 39 s.", "BoltzTraP2, band interpolation and Boltzmann transport (4 atoms, 3 bands, 187 irreducible k-points): 14 s on 4 vCPUs (Intel Xeon).", "BoltzTraP2, band interpolation and search for valleys (4 atoms, 3 bands, 187 irreducible k-points): 11 s on 4 vCPUs (Intel Xeon).", "Together these used 4.3 vCPU-minutes."]}}